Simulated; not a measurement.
{"formula": "Cu2CdSiTe4", "space_group": "I-42m", "property": "point defect", "of": {"defect": "Cu vacancy"}, "method": {"name": "r²SCAN+rVV10 supercell at one k-point, searched from several starting structures in PBEsol, corrected for its size, and set against HSE06's band edges", "program": "VASP 6.6.1, with our DFT code for the band edges and the permittivity, and pydefect 0.10.1 for the correction", "known_error": "This sort of defect wasn't checked systematically, but donors' levels deeper than 0.1 eV were 0.4 eV from measured ones on average, and anion vacancies' 0.6 eV; formation energies were 0.5 eV off for Schottky and Frenkel pairs, nearly all in halides, and a like calculation of neutral oxygen vacancies was 0.8 eV off."}, "notes": ["Charges from +1 to −1 were calculated, in a supercell of 48 atoms whose images lie 11.3 Å apart. There, at one mean-value k-point, away from Γ, VASP relaxed six defect structures with PBEsol, and then, with r²SCAN+rVV10, the best at each charge that the defect held. A relaxation stops, often at its first step in the second functional, once it is predicted to gain under 4 meV more in the first or 8 meV in the second, and that gain is counted. One that runs out of steps may have up to 50 meV left. The size correction (after Kumagai and Oba) uses a static permittivity of 12.4 to 12.6 by axis.", "The remaining notes are on the crystal's structure and ground state.", "r²SCAN+rVV10 puts Cu's and Ag's filled d levels too high, so such a compound's gap is typically 0.6 to 1.1 eV too narrow, and can close.", "With spin–orbit coupling a gap in r²SCAN+rVV10 is usually too narrow, so it needn't be nearer the real one than the gap without."], "values": {"host_band_gap_eV": 1.29, "stable_charges": [0, -1], "transition_levels": [{"charges": "0/-1", "above_valence_band_eV": 0.04, "below_conduction_band_eV": 1.25, "kind": "shallow acceptor"}], "formation_energy_with_fermi_level_at_valence_band_top_eV": {"0": 0.48, "-1": 0.52}, "formation_energy_with_fermi_level_in_mid_gap_eV": -0.13, "growth_for_these_energies": {"favours_the_defect": "most", "chemical_potentials_from_elements_at_0_K_eV": {"Cu": -0.1}, "in_equilibrium_with": ["the phases into which the crystal would decompose, in its place", "solid CdTe from the Materials Project", "solid Si₂Te₃ from our own calculations", "solid Cu₃SiTe₄ from Alexandria"]}}, "structure": {"cell": {"a": 6.116, "c": 11.785}, "sites": [["Cu", "4d", 0, 0.5, 0.25], ["Cd", "2a", 0, 0, 0], ["Si", "2b", 0, 0, 0.5], ["Te", "8i", 0.2299, 0.2299, 0.3652]], "relaxed_in": "r²SCAN+rVV10", "starting_structure": "a calculated one from the Materials Project"}, "ground_state": {"method": "r²SCAN+rVV10", "program": "our DFT code", "energy_above_hull_meV_per_atom": 8, "magnetic_order": "none"}, "notes_on_the_results": {"notes": ["Aligned by the mean electrostatic potential, HSE06's valence-band top lies 0.43 eV below r²SCAN+rVV10's, and its conduction-band bottom 0.12 eV above r²SCAN+rVV10's, whose gap is 0.75 eV with the supercell's settings. These values leave out spin–orbit coupling, which narrows the ground state's gap by 0.17 eV. Unless it is said below, a deep level stays put while those edges move, so its depth changes by that edge's shift.", "The level (0/−1) is shallow: no deeper state of its hole was found by a search that began in PBEsol, and a hydrogen-like model with a calculated band mass of 0.46 free-electron masses binds it by roughly 0.04 eV.", "At a charge of −1, its 4 nearest Te (at first 2.56 Å away) move about 0.15 Å inwards.", "These energies put the crystal 8 meV per atom above its competing phases of other formulas, which is within the functional's error, so it is taken as level with them, which narrows the chemical potentials' range or fixes them.", "With the Fermi level less than 0.77 eV below the conduction-band bottom its energy is below zero, so it would form until it had pushed the Fermi level back."]}, "run_times": {"this_property": ["Our DFT code, r²SCAN single point, 2 runs (8 atoms): 11 s (75 k-points) and 17 s (200 k-points) on 4 vCPUs (Intel Xeon).", "Our DFT code, r²SCAN single point with band energies, 3 runs (8 atoms, 5×5×5 k-mesh): from 7 s (bands at 4 k-points) to 17 s (bands at 70 k-points) on 4 vCPUs (AMD EPYC), summing to 32 s.", "Our DFT code, HSE06 single point with band energies (8 atoms, 75 k-points, bands at 3 k-points): 75 s on 16 vCPUs (Intel Xeon).", "Our DFT code, r²SCAN DFPT Γ-point phonons, permittivity and Born charges with their ground state (8 atoms, 200 k-points, further k-points of its own for the field's response): 4.3 min on 4 vCPUs (Intel Xeon 6975P-C).", "pydefect, finite-size charge corrections, 5 runs: 2 to 3 s each on 4 vCPUs, summing to 12 s.", "Its runs, timed or not, include those on the perfect crystal, and any on an element, but not those behind its hull of competing phases."]}}